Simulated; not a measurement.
{"material": "amorphous SiO₂/largely crystalline HfO₂ with an oxide layer of 75% Ta and 25% Pr", "family": "dipole layers between amorphous silica and largely crystalline hafnia", "design": {"dopant": "Pr", "codopant": "Ta", "share": 75}, "added_cations_1e14_per_cm2": {"Pr": 1.81, "Ta": 5.44}, "method": "Learned potentials made this structure. NEP89 quenched the two films, and PET-MAD relaxed them, and then, with every mass set to 25 u, melted the middle of the stack at 5000 K, held it at 3200 K for 4.5 ps, cooled it to 1400 K in 9 ps and then to 100 K, and relaxed it. r²SCAN in our DFT code at 500 eV (PAW, Γ point, dipole correction) then relaxed it for up to 12 steps, towards 0.12 eV/Å. Atoms tagged 0 stayed where the potentials put them, and those tagged 2 moved as one body. The undoped stacks' and crystalline oxides' values were calculated beforehand in our DFT code, with the same PAW files. A threshold shift is the vacuum step of a blank, which is the same stack with a layer of HfO₂, less this stack's. The learned potential is poor for open 4f shells, so it melted La in place of Pr, and only the DFT relaxation tells the two apart. There Pr is trivalent, with its 4f electrons held in the core, so their levels are left out of the gap.", "check_against_measurements": "This method missed its check: for six elements, differences between mean shifts were 0.32 V off, where 0.25 was allowed and predicting no change gives 0.44. That supports a large change's direction, and not its size. The other quantities are unchecked. No measured shift was compared for Pr.", "limits": "There is no silicon channel, gate metal or fixed charge, and the layer was put at the interface by hand. The potentials have no explicit long-range electrostatics. PET-MAD's energies favour large dipoles more than r²SCAN's do, so it probably exaggerates differences between layers. The slab's free faces can set its gap. The melt's height is fixed by an assumed volume for each oxide, which the added thickness mostly repeats.", "note": "This is one small glass. Its step scatters from glass to glass by 0.6 to 1.2 V, depending on the layer, so only the mean of many is a prediction. A state's shares are as our DFT code divides it among the atoms, and another division would give other shares.", "caution": "Some of these results are doubtful; see the notes after them.", "zero_of_the_shifts": "The blank only adds HfO₂ to HfO₂, which should shift nothing, yet its vacuum step lies 0.26 ± 0.05 V from that of the stack with no layer, for an unknown cause. So the zero of these shifts is unsure by about that much, and those from the blank were mostly more negative than the measured ones. This layer's mean shift is negative from the blank and positive from the stack with no layer, so the calculation doesn't show which way it moves a threshold.", "threshold_shift_of_all_cells_V": {"mean": -0.26, "standard_error": 0.074, "cells": 127, "mean_from_the_stack_with_no_layer": 0.009}, "r2SCAN": {"vacuum_step_hafnia_less_silica_eV": -1.829, "slab_gap_eV": 3.427, "highest_filled_state_shares": {"O": 0.95, "Si": 0.03, "Hf": 0.0, "Pr": 0.0, "Ta": 0.02}, "lowest_empty_state_shares": {"O": 0.33, "Si": 0.01, "Hf": 0.08, "Pr": 0.0, "Ta": 0.58}, "threshold_shift_V": -0.026, "largest_force_left_eV_per_angstrom": 0.044, "dopants": {"Pr": {"effective_coordination_number": 5.59, "oxygen_bond_angstrom": 2.423, "share_of_its_oxygens_on_Si": 0.5, "share_of_its_oxygens_on_Hf": 0.36}, "Ta": {"effective_coordination_number": 5.17, "oxygen_bond_angstrom": 1.96, "share_of_its_oxygens_on_Si": 0.21, "share_of_its_oxygens_on_Hf": 0.57}}, "Si_O_Si_bridges": 43, "oxygens_on_one_Si": 10, "O_O_bonds": 0}, "structure_from_the_learned_potentials": {"cell_angstrom": [10.5, 10.5, 30.0], "elements": "O O O O O O O O O O Si O O Si O Si O Si Si Si O O Si O Si Si O O O O O O O O O Si Si Si Si O O O O Si Si Si Si O O O O O O Si O Si Si Si O Si Si O O O Si O O O O O O O Hf O O Hf O O O Hf Hf O Hf O Hf Hf Hf Hf O Hf O O Hf O O O Hf Hf Hf O O O O O O O O O O O O Hf Hf O Hf Hf O O O Hf O O Hf O O O O O Hf O O O O O O Hf O O Hf O O O O Hf O Pr O Ta Ta O Ta O O Ta O O O O O Pr O O Ta O Ta O O O O O", "tags": "00000010100110011001011100111000000101111111001101010010101110101011111111121122221111221121212211222221111222121122121111112121212212212211222211111111111111111111111111", "positions_angstrom": [[5.554, 1.892, 6.448], [6.562, 4.452, 5.94], [10.26, 9.547, 7.886], [0.335, 1.472, 9.004], [4.855, 10.169, 7.813], [3.696, 0.195, 5.472], [8.719, 4.748, 12.051], [0.95, 10.071, 5.559], [0.429, 8.453, 12.705], [6.982, 8.707, 7.914], [5.445, 3.518, 6.742], [3.272, 8.125, 13.423], [5.321, 1.408, 10.631], [2.313, 3.588, 6.376], [0.058, 5.784, 8.151], [3.558, 7.223, 9.991], [1.109, 2.688, 13.527], [0.138, 5.9, 6.537], [1.889, 1.726, 8.608], [3.373, 9.23, 12.287], [4.656, 7.613, 8.718], [2.244, 6.326, 9.518], [0.404, 6.029, 15.38], [8.086, 3.773, 9.679], [2.177, 0.62, 5.932], [10.296, 10.442, 9.214], [4.522, 3.84, 10.945], [2.146, 10.304, 12.404], [9.166, 2.328, 11.434], [8.821, 9.131, 5.855], [3.919, 3.954, 6.285], [5.776, 3.847, 8.332], [0.394, 7.495, 6.187], [2.238, 0.575, 7.541], [6.264, 9.827, 5.672], [5.862, 0.046, 11.312], [7.304, 8.705, 6.3], [4.018, 2.296, 10.944], [0.668, 5.766, 9.706], [9.41, 5.375, 15.289], [8.84, 0.153, 9.913], [6.37, 5.643, 10.299], [3.219, 8.611, 10.75], [2.676, 2.517, 13.71], [7.601, 5.665, 6.382], [6.919, 4.729, 9.136], [8.751, 0.787, 11.423], [4.798, 10.008, 12.395], [7.612, 5.646, 8.005], [0.831, 6.24, 13.795], [9.173, 5.46, 5.936], [9.909, 0.211, 12.391], [2.057, 3.175, 7.924], [10.387, 9.056, 6.343], [0.702, 9.694, 10.322], [5.102, 0.3, 6.328], [5.291, 5.183, 11.384], [5.566, 8.991, 8.678], [0.178, 4.268, 10.222], [0.672, 9.823, 11.952], [9.214, 3.81, 10.846], [7.103, 7.134, 5.846], [4.183, 6.366, 11.275], [1.957, 2.213, 5.51], [10.382, 6.965, 12.619], [1.336, 4.87, 6.026], [5.974, 9.42, 10.165], [8.876, 6.885, 13.218], [3.52, 2.039, 12.444], [0.116, 6.615, 11.014], [2.869, 1.841, 9.896], [7.29, 0.392, 11.983], [4.745, 2.843, 19.215], [5.347, 7.698, 17.012], [6.451, 9.107, 19.082], [1.286, 7.117, 22.996], [4.785, 6.091, 18.834], [6.353, 4.113, 18.365], [8.285, 5.752, 24.471], [10.036, 4.452, 24.1], [4.788, 1.868, 22.999], [4.788, 5.749, 24.468], [9.912, 5.727, 20.36], [8.25, 1.609, 20.869], [2.984, 3.687, 16.188], [8.305, 8.238, 18.892], [6.534, 9.701, 24.098], [6.538, 4.456, 24.098], [1.739, 9.898, 17.068], [6.471, 0.136, 20.465], [6.534, 8.228, 22.706], [2.799, 4.118, 19.127], [1.285, 1.866, 23.0], [1.318, 6.29, 20.856], [1.284, 8.557, 24.521], [8.284, 0.499, 24.475], [4.654, 8.206, 19.043], [10.098, 0.198, 20.404], [10.034, 9.703, 24.099], [3.037, 2.978, 22.714], [10.036, 2.978, 22.712], [8.283, 8.558, 24.518], [4.789, 3.309, 24.525], [1.306, 4.816, 15.988], [10.0, 1.63, 19.06], [4.793, 7.002, 20.91], [8.111, 4.368, 20.375], [4.782, 0.499, 24.47], [10.036, 8.228, 22.708], [3.036, 8.23, 22.708], [4.879, 4.302, 20.661], [8.285, 7.116, 22.993], [3.219, 5.701, 20.313], [1.277, 9.606, 19.936], [4.785, 7.117, 22.994], [3.037, 4.452, 24.101], [1.308, 1.626, 20.881], [1.286, 5.748, 24.469], [5.988, 8.145, 14.359], [6.475, 5.564, 20.289], [8.209, 6.923, 20.803], [2.578, 7.534, 18.767], [3.035, 0.154, 20.415], [0.669, 7.322, 16.411], [8.287, 3.309, 24.525], [4.666, 9.524, 20.754], [10.033, 5.7, 22.513], [6.475, 1.614, 19.054], [8.286, 1.866, 23.0], [9.778, 9.624, 18.162], [1.285, 3.306, 24.528], [3.028, 0.451, 22.514], [4.728, 1.566, 20.858], [3.036, 5.701, 22.514], [10.031, 0.45, 22.515], [1.223, 2.756, 19.044], [4.785, 8.557, 24.522], [6.533, 0.451, 22.514], [8.225, 2.739, 19.142], [3.856, 9.965, 18.439], [1.283, 0.498, 24.473], [6.537, 5.701, 22.511], [6.538, 2.979, 22.711], [3.034, 9.704, 24.099], [1.556, 2.358, 17.104], [10.081, 2.844, 15.151], [6.001, 5.254, 12.852], [5.962, 5.728, 17.186], [8.727, 0.169, 16.619], [10.015, 0.428, 15.44], [3.202, 0.695, 16.973], [2.98, 1.551, 18.967], [2.937, 1.693, 15.137], [7.924, 5.231, 13.797], [7.3, 6.477, 18.469], [4.254, 5.217, 16.445], [8.406, 9.609, 20.456], [4.496, 10.195, 16.008], [6.712, 5.675, 15.464], [4.298, 6.399, 14.202], [7.217, 0.18, 15.442], [3.349, 3.964, 14.218], [1.038, 8.376, 18.0], [4.312, 2.43, 17.189], [6.108, 9.156, 15.815], [7.812, 8.796, 16.894], [8.493, 1.976, 17.159], [10.327, 4.203, 19.143], [10.151, 7.235, 18.971], [8.072, 3.475, 14.219]]}, "structure_after_r2SCAN": {"cell_angstrom": [10.5, 10.5, 30.0], "elements": "O O O O O O O O O O Si O O Si O Si O Si Si Si O O Si O Si Si O O O O O O O O O Si Si Si Si O O O O Si Si Si Si O O O O O O Si O Si Si Si O Si Si O O O Si O O O O O O O Hf O O Hf O O O Hf Hf O Hf O Hf Hf Hf Hf O Hf O O Hf O O O Hf Hf Hf O O O O O O O O O O O O Hf Hf O Hf Hf O O O Hf O O Hf O O O O O Hf O O O O O O Hf O O Hf O O O O Hf O Pr O Ta Ta O Ta O O Ta O O O O O Pr O O Ta O Ta O O O O O", "tags": "00000010100110011001011100111000000101111111001101010010101110101011111111121122221111221121212211222221111222121122121111112121212212212211222211111111111111111111111111", "positions_angstrom": [[5.554, 1.892, 6.448], [6.562, 4.452, 5.94], [10.26, 9.547, 7.886], [0.335, 1.472, 9.004], [4.855, 10.169, 7.813], [3.696, 0.195, 5.472], [8.732, 4.748, 11.987], [0.95, 10.071, 5.559], [0.367, 8.413, 12.684], [6.982, 8.707, 7.914], [5.445, 3.518, 6.742], [3.188, 8.121, 13.39], [5.349, 1.416, 10.597], [2.313, 3.588, 6.376], [0.058, 5.784, 8.151], [3.53, 7.246, 9.964], [0.971, 2.656, 13.289], [0.138, 5.9, 6.537], [1.889, 1.726, 8.608], [3.329, 9.234, 12.273], [4.656, 7.613, 8.718], [2.221, 6.342, 9.518], [0.236, 5.94, 15.218], [8.084, 3.766, 9.66], [2.177, 0.62, 5.932], [10.296, 10.442, 9.214], [4.46, 3.844, 10.817], [2.089, 10.296, 12.413], [9.156, 2.307, 11.396], [8.821, 9.131, 5.855], [3.919, 3.954, 6.285], [5.776, 3.847, 8.332], [0.394, 7.495, 6.187], [2.238, 0.575, 7.541], [6.264, 9.827, 5.672], [5.842, 0.045, 11.302], [7.304, 8.705, 6.3], [4.03, 2.283, 10.872], [0.651, 5.769, 9.686], [9.238, 5.308, 15.162], [8.825, 0.148, 9.884], [6.345, 5.663, 10.269], [3.198, 8.628, 10.729], [2.525, 2.48, 13.515], [7.601, 5.665, 6.382], [6.919, 4.729, 9.136], [8.723, 0.772, 11.391], [4.749, 10.032, 12.373], [7.612, 5.646, 8.005], [0.69, 6.136, 13.652], [9.173, 5.46, 5.936], [9.859, 0.18, 12.368], [2.057, 3.175, 7.924], [10.387, 9.056, 6.343], [0.683, 9.677, 10.321], [5.102, 0.3, 6.328], [5.229, 5.167, 11.289], [5.566, 8.991, 8.678], [0.203, 4.259, 10.214], [0.626, 9.792, 11.948], [9.234, 3.786, 10.804], [7.103, 7.134, 5.846], [4.137, 6.363, 11.253], [1.957, 2.213, 5.51], [10.257, 6.951, 12.523], [1.336, 4.87, 6.026], [5.962, 9.408, 10.17], [8.748, 6.892, 13.118], [3.512, 2.024, 12.358], [0.014, 6.641, 10.921], [2.88, 1.787, 9.867], [7.268, 0.388, 11.973], [4.539, 2.7, 18.95], [5.149, 7.6, 16.75], [6.235, 9.004, 18.799], [1.052, 6.938, 22.719], [4.564, 5.972, 18.57], [6.133, 3.991, 18.109], [8.052, 5.573, 24.195], [9.802, 4.274, 23.824], [4.554, 1.689, 22.722], [4.554, 5.57, 24.191], [9.676, 5.598, 20.08], [8.04, 1.465, 20.594], [2.785, 3.618, 16.013], [8.084, 8.127, 18.624], [6.3, 9.522, 23.821], [6.305, 4.277, 23.822], [1.539, 9.8, 16.842], [6.251, -0.003, 20.186], [6.3, 8.05, 22.429], [2.57, 4.011, 18.795], [1.051, 1.688, 22.723], [1.083, 6.124, 20.582], [1.051, 8.378, 24.244], [8.05, 0.32, 24.198], [4.443, 8.09, 18.772], [9.868, 0.066, 20.121], [9.8, 9.524, 23.822], [2.803, 2.799, 22.437], [9.802, 2.8, 22.436], [8.049, 8.379, 24.241], [4.555, 3.13, 24.248], [1.09, 4.705, 15.839], [9.784, 1.494, 18.778], [4.572, 6.852, 20.642], [7.877, 4.236, 20.116], [4.548, 0.32, 24.194], [9.802, 8.049, 22.432], [2.802, 8.051, 22.432], [4.634, 4.164, 20.375], [8.051, 6.938, 22.716], [2.989, 5.572, 20.013], [1.058, 9.464, 19.673], [4.551, 6.938, 22.717], [2.803, 4.274, 23.824], [1.077, 1.471, 20.607], [1.053, 5.569, 24.192], [5.909, 8.023, 14.121], [6.247, 5.434, 20.038], [7.979, 6.781, 20.549], [2.372, 7.421, 18.55], [2.825, 0.014, 20.135], [0.498, 7.24, 16.215], [8.053, 3.131, 24.248], [4.444, 9.37, 20.495], [9.799, 5.521, 22.236], [6.274, 1.485, 18.784], [8.052, 1.687, 22.724], [9.574, 9.523, 17.928], [1.051, 3.127, 24.251], [2.794, 0.272, 22.237], [4.502, 1.41, 20.579], [2.802, 5.523, 22.237], [9.798, 0.271, 22.238], [0.999, 2.628, 18.777], [4.552, 8.378, 24.245], [6.299, 0.272, 22.237], [8.024, 2.628, 18.878], [3.666, 9.861, 18.193], [1.049, 0.319, 24.196], [6.304, 5.522, 22.234], [6.305, 2.8, 22.434], [2.8, 9.525, 23.822], [1.316, 2.256, 16.851], [9.94, 2.77, 14.94], [5.906, 5.171, 12.76], [5.754, 5.61, 16.965], [8.527, 0.112, 16.376], [9.834, 0.375, 15.223], [2.998, 0.586, 16.696], [2.746, 1.434, 18.7], [2.739, 1.62, 14.928], [7.815, 5.19, 13.664], [7.084, 6.366, 18.238], [4.038, 5.16, 16.208], [8.178, 9.472, 20.198], [4.304, 10.097, 15.751], [6.54, 5.596, 15.277], [4.185, 6.292, 14.022], [7.023, 0.106, 15.208], [3.155, 3.931, 14.059], [0.836, 8.294, 17.796], [4.112, 2.318, 16.952], [5.931, 9.055, 15.559], [7.625, 8.716, 16.644], [8.294, 1.93, 16.887], [10.076, 4.059, 18.879], [9.928, 7.127, 18.726], [7.928, 3.421, 14.044]]}, "notes_on_the_results": {"known_limit": "Where our DFT code holds a lanthanide's 4f shell in the core, it uses pslibrary's PAW files with an added f projector. That projector was set by agreement with VASP, so a repeat in VASP isn't wholly independent. "}, "run_times": ["melt and quench of 2 cells with the learned potential PET-MAD, 64 runs (170 atoms): 3,091 to 5,997 s each on 4 vCPUs (AMD EPYC, Intel Xeon).", "r²SCAN relaxation in our DFT code, 128 runs (170 atoms): 136 to 836 s each on 16 vCPUs (AMD EPYC, Intel Xeon).", "HSE06 single point in our DFT code, 4 runs (170 atoms): 491 to 578 s each on 16 vCPUs (AMD EPYC)."]}